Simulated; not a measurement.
{"formula": "Ca2PbCdCl8", "space_group": "P2/m", "property": "effective masses", "method": {"name": "r²SCAN+rVV10 without spin–orbit coupling or phonons, as the bare bands' conductivity masses, averaged over each edge's carriers at 300 K", "program": "The DFT code and BoltzTraP2 26.3.1", "known_error": "Without spin–orbit coupling, masses in compounds of Tl, Pb, Bi, Po or At can be far off, and in our tests on two lead chalcogenides were about four times the measured ones or more."}, "notes": ["A carrier's mass is the harmonic mean over directions.", "The distance to the next band is the least at one k-point, among the states within 0.1 eV of the edge.", "Spin–orbit coupling on its heavy atoms can change the masses markedly.", "Coordinates of k are in the reciprocal axes of the conventional cell.", "The remaining notes are on the crystal's structure and ground state.", "Without spin–orbit coupling, the gap in r²SCAN+rVV10 of a halide of Tl or Pb is typically about 10% too narrow.", "With spin–orbit coupling a gap in r²SCAN+rVV10 is usually too narrow, so it needn't be nearer the real one than the gap without."], "values": {"electron_mass_mₑ": 1.7, "electron_masses_by_direction_mₑ": {"along b": 1.2, "at 5° from [10−1]": 1.5, "at 7° from [101]": 3.4}, "electron_density_of_states_mass_mₑ": 3.0, "effective_density_of_conduction_states_at_300_K_per_cm3": 1.3e+20, "conduction_bottom_at": "near k = (0.07, 0, 0.14)", "distance_to_the_next_conduction_band_eV": 0.11, "hole_mass_mₑ": 1.3, "hole_masses_by_direction_mₑ": {"at 6° from [10−1]": 0.74, "along b": 1.4, "at 9° from [101]": 5.7}, "hole_density_of_states_mass_mₑ": 1.7, "effective_density_of_valence_states_at_300_K_per_cm3": 5.4e+19, "valence_top_at": "zone-boundary point k = (0.5, 0.5, 0)", "distance_to_the_next_valence_band_eV": 0.69}, "structure": {"cell": {"a": 6.174, "b": 8.303, "c": 6.455, "beta": 90.13}, "sites": [["Ca", "2i", 0, 0.2581, 0], ["Pb", "1g", 0.5, 0, 0.5], ["Cd", "1h", 0.5, 0.5, 0.5], ["Cl", "2m", 0.2338, 0, 0.8609], ["Cl", "2n", 0.2465, 0.5, 0.8363], ["Cl", "4o", 0.2574, 0.2706, 0.3446]], "relaxed_in": "r²SCAN+rVV10", "starting_structure": "a calculated one from the Alexandria database"}, "ground_state": {"method": "r²SCAN+rVV10", "program": "dft", "energy_above_hull_meV_per_atom": 36, "magnetic_order": "none"}, "run_times": {"this_property": ["r²SCAN+rVV10 single point with band energies, 5 runs (12 atoms, 36 k-points): from 9 s (bands at 53 k-points) to 30 s (bands at 320 k-points) on 16 vCPUs (Intel Xeon), summing to 90 s.", "BoltzTraP2, band interpolation and Boltzmann transport (12 atoms, 3 bands, 557 irreducible k-points): 3 s on 4 vCPUs (AMD EPYC).", "Together these used 24 vCPU-minutes."]}}